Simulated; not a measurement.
{"formula": "MnFe6Ge6", "space_group": "P6/mmm", "property": "relaxed structure and formation energy", "method": {"name": "r²SCAN", "program": "dft", "known_error": "On magnetic metals in our tests, it missed measured formation enthalpies by 0.08 eV per atom and volumes by 2% on average. Its competing phases and elements may have used one too. Put on one zero, their energies agreed within 0.13 meV per atom in nine of ten, but about one magnetic run in fifty ended in another state."}, "notes": ["A learned potential took the relaxation's first steps, and DFT finished it. No distortion of lower symmetry was looked for, except any that an order of spins or orbitals brings, so the crystal may be unstable against one.", "The hull is built from a list of measured and predicted phases of these elements, in the same method. Most of those were relaxed by a learned potential and then loosely by DFT, which in a few left the potential's cell as it was.", "In our tests the cohesive energies of 22 transition metals missed by 0.4 eV per atom on average, and a compound carries its elements' errors in proportion.", "The states at the Fermi level are averaged over about 0.1 eV.", "A label such as Ge1 counts that element's sites, in the structure's order.", "The formation energy is relative to antiferromagnetic δ-Mn (lower in r²SCAN than its usual form), ferromagnetic bcc Fe and diamond Ge.", "r²SCAN puts the magnetic metals Cr, Fe and Co too low in energy beside many of their compounds, so one that has been made can seem unstable, most of all where that element is among its competing phases. In our tests, the formation energies of CoSb, Co₂P, Zr₂Co, HfCo₂, FeGe, FeSi and Cr₃Si lay about 0.1 to 0.2 eV per atom above measured ones, but those of Pt's alloys with Cr or Fe (CrPt₃, FePt, FePt₃ and Fe₃Pt) lay about as far below.", "r²SCAN can give a metal moments that are too large, or that the real one lacks, and can choose the wrong order."], "structure": {"cell": {"a": 5.012, "c": 8.121}, "sites": [["Mn", "1a", 0, 0, 0], ["Fe", "6i", 0.5, 0, 0.2484], ["Ge", "2c", "1/3", "2/3", 0], ["Ge", "2d", "1/3", "2/3", 0.5], ["Ge", "2e", 0, 0, 0.3383]], "relaxed_in": "r²SCAN", "before_relaxation": {"source": "a calculated one, made by putting other elements into a structure from the Materials Project or the Crystallography Open Database and relaxing it with the learned potential PET-OMat", "space_group": "P6/mmm", "cell": {"a": 5.021, "c": 7.998}, "sites": [["Mn", "1a", 0, 0, 0], ["Fe", "6i", 0.5, 0, 0.2485], ["Ge", "2c", "1/3", "2/3", 0], ["Ge", "2d", "1/3", "2/3", 0.5], ["Ge", "2e", 0, 0, 0.3294]]}}, "values": {"formation_energy_eV_per_atom": -0.038, "energy_above_hull_meV_per_atom": 37, "cohesive_energy_eV_per_atom": 4.23, "band_gap_eV": 0.0, "states_at_fermi_level_per_eV_per_atom": 0.4, "unenhanced_sommerfeld_coefficient_mJ_per_K2_per_mol_of_atoms": 0.94, "density_g_per_cm3": 7.76, "volume_Å3_per_atom": 13.59, "magnetic_order": "ferromagnetic", "kind_of_order_is_decided_in_this_method": true, "net_moment_μB_per_formula_unit": 17.1, "dimensions_of_bonding": 3, "is_polar": false, "nearest_neighbours_Å": {"Fe–Ge": 2.48, "Mn–Ge": 2.75}, "neighbours": {"Mn": "8 Ge (2 at 2.75 and 6 at 2.89 Å) and 12 Fe at 3.22 Å", "Fe": "6 Ge (2 at 2.48, 2 at 2.50 and 2 at 2.61 Å), 4 Fe at 2.51 Å and 2 Mn at 3.22 Å [distorted icosahedron]", "Ge1": "6 Fe at 2.48 Å, 3 Ge at 2.89 Å and 3 Mn at 2.89 Å", "Ge2": "6 Fe at 2.50 Å and 3 Ge at 2.89 Å", "Ge3": "6 Fe at 2.61 Å, 1 Ge at 2.63 Å and 1 Mn at 2.75 Å"}, "lowest_mixture_of_other_formulas": [{"formula": "Fe3Ge", "space_group": "Pm-3m", "share_of_atoms": 0.513, "formation_energy_eV_per_atom": -0.075, "structure_is_from": "the Materials Project"}, {"formula": "Ge", "share_of_atoms": 0.256}, {"formula": "MnFeGe", "space_group": "Pnma", "share_of_atoms": 0.231, "formation_energy_eV_per_atom": -0.157, "structure_is_by_analogy": true}], "energy_above_that_mixture_meV_per_atom": 37}, "notes_on_the_results": {"notes": ["Another structure of this formula, one from Alexandria in space group Immm, is level with the crystal, and has nearly the same volume."]}, "run_times": {"relaxation_and_ground_state": ["The learned potential PET-OMat, first guess at the structure, which DFT may not use (13 atoms): 9 s on 4 vCPUs (Intel Xeon).", "r²SCAN single point, 9 runs (13 atoms, spin-polarised): from 11 s (75 k-points) to 67 s (320 k-points, light settings) on 4 vCPUs, summing to 5.6 min.", "r²SCAN single point, 11 runs (spin-polarised): from 6 s (26 atoms, 192 k-points, light settings) to 31 s (26 atoms, 256 k-points, light settings) on 16 vCPUs, summing to 2.6 min.", "r²SCAN single point (26 atoms, 160 k-points, spin-polarised, light settings): 4 s on one H100 GPU.", "r²SCAN relaxation, 2 runs (13 atoms, spin-polarised): 57 s (320 k-points, 6 steps) and 61 s (600 k-points, 5 steps) on 4 vCPUs.", "r²SCAN relaxation, 2 runs (26 atoms, spin-polarised): 25 s (192 k-points, 5 steps) and 2.1 min (120 k-points, 7 steps) on 16 vCPUs.", "r²SCAN relaxation, 2 runs (13 atoms, spin-polarised): 4 s (240 k-points, 3 steps) and 6 s (320 k-points, 7 steps) on one H100 GPU.", "r²SCAN single point with band energies (13 atoms, 600 k-points, bands at 125 k-points, spin-polarised): 18 s on 16 vCPUs (AMD EPYC).", "Together these used 2.0 vCPU-hours and 14 s of an H100."]}}